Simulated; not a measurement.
{"formula": "FeSb2O4", "space_group": "P4_2/mbc", "property": "electronic permittivity and Born charges", "method": {"name": "HSE06 perturbation theory, with the ions held, on the structure from r²SCAN+U (U = 2.5 eV on Fe), in its magnetic order", "program": "dft", "known_error": "In our tests of HSE06 on 15 magnetic insulators, beside four in which it gave no value or didn't finish, the electronic permittivity was typically 6% from the measured one, and no crystal's mean error was much over 10%, except in two compounds of Eu, whose values were 20 and 51% too high."}, "notes": ["The indices and the reflectance, at normal incidence, hold well below the gap and above the vibrations, and the polarisability is by Clausius and Mossotti's relation. A single permittivity is a mean over directions, and the single index and the reflectance follow from the mean electronic permittivity. The principal indices are listed lowest first, and the birefringence is their spread.", "Tensors have x along a and y in the plane of a and b, and a Born tensor is that of the atom at its site's listed position, with a row for each direction of the field. An element's sites are numbered in the structure's order.", "The values leave out spin–orbit coupling.", "The remaining notes are on the crystal's structure and ground state.", "In our tests on oxides, the gap in r²SCAN with a U missed measured ones by 0.5 eV on average, and was about as often too wide as too narrow.", "r²SCAN+U can choose the wrong magnetic order, or give one to a crystal that really has none."], "caution": "Some of these results are doubtful; see the notes after them.", "values": {"electronic_permittivity": 4.35, "refractive_index": 2.09, "principal_refractive_indices": [2.061, 2.061, 2.133], "birefringence": 0.071, "reflectance_below_the_gap": 0.124, "electronic_polarisability_Å3_per_formula_unit": 14.1, "electronic_permittivity_tensor": [[4.25, 0, 0], [0, 4.25, 0], [0, 0, 4.55]], "born_charges_e": [{"site": "Fe", "mean": 2.41, "tensor": [[2.42, -0.22, 0], [-0.22, 2.42, 0], [0, 0, 2.39]]}, {"site": "Sb", "mean": 3.1, "tensor": [[2.63, -0.55, 0], [-0.52, 3.13, 0], [0, 0, 3.54]]}, {"site": "O1", "mean": -2.17, "tensor": [[-1.79, -0.13, 0.5], [-0.13, -1.79, -0.5], [1.11, -1.11, -2.93]]}, {"site": "O2", "mean": -2.13, "tensor": [[-1.44, 0.58, 0], [0.07, -3.16, 0], [0, 0, -1.8]]}]}, "structure": {"cell": {"a": 8.694, "c": 5.916}, "sites": [["Fe", "4d", 0, 0.5, 0.25], ["Sb", "8h", 0.1661, 0.1768, 0], ["O", "8g", 0.1793, 0.6793, 0.25], ["O", "8h", 0.1398, 0.3987, 0]], "relaxed_in": "r²SCAN+U (U = 2.5 eV on Fe)", "starting_structure": "a measured one from the Crystallography Open Database"}, "ground_state": {"method": "r²SCAN+U", "program": "dft", "energy_above_hull_meV_per_atom": 0, "magnetic_order": "antiferromagnetic"}, "notes_on_the_results": {"notes": ["The field's k-mesh was a little too coarse. So HSE06's response is corrected by half of the change that PBEsol+U shows from that mesh to a converged one, since HSE06's electronic permittivity changed by about that share in our tests. Uncorrected, the mean electronic permittivity is 4.27.", "The structure's stability wasn't tested in HSE06. In r²SCAN+U a vibration at Γ is imaginary, at 77i cm⁻¹."]}, "run_times": {"this_property": ["HSE06 single point (28 atoms, 8 k-points, spin-polarised): 4.2 min on 16 vCPUs (Intel Xeon).", "HSE06 DFPT permittivity and Born charges with their ground state (28 atoms, 8 k-points, spin-polarised): 33 min on 32 vCPUs (Intel Xeon).", "PBEsol+U single point, 3 runs (28 atoms, spin-polarised): from 20 s (24 k-points) to 54 s (90 k-points) on 4 vCPUs (AMD EPYC), summing to 95 s.", "PBEsol+U search for the lowest filling of the orbitals (28 atoms, 8 k-points, spin-polarised, light settings): 49 s on 4 vCPUs (AMD EPYC).", "PBEsol+U single point with band energies, 2 runs (28 atoms, 90 k-points, spin-polarised): 39 s (bands at 5 k-points) and 58 s (bands at 58 k-points) on 16 vCPUs (AMD EPYC).", "PBEsol+U DFPT permittivity and Born charges with their ground state, 2 runs (28 atoms, spin-polarised): 2.5 min (8 k-points) and 4.8 min (45 k-points, 96-point k-mesh for the field's response in a reduced basis) on 16 vCPUs.", "Together these used 21 vCPU-hours."]}}